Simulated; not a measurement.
{"material": "amorphous SiO₂/largely crystalline HfO₂ with an oxide layer of 75% Sc and 25% P", "family": "dipole layers between amorphous silica and largely crystalline hafnia", "design": {"dopant": "P", "codopant": "Sc", "share": 75}, "added_cations_1e14_per_cm2": {"P": 1.81, "Sc": 5.44}, "method": "Learned potentials made this structure. NEP89 quenched the two films, and PET-MAD relaxed them, and then, with every mass set to 25 u, melted the middle of the stack at 5000 K, held it at 3200 K for 4.5 ps, cooled it to 1400 K in 9 ps and then to 100 K, and relaxed it. r²SCAN at 500 eV (PAW, Γ point, dipole correction) then relaxed it for up to 12 steps, towards 0.12 eV/Å. Atoms tagged 0 stayed where the potentials put them, and those tagged 2 moved as one body. The undoped stacks' and crystalline oxides' values were calculated beforehand in the DFT code, with the same PAW files. A threshold shift is the vacuum step of a blank, which is the same stack with a layer of HfO₂, less this stack's. In trials with P alone, no chain of bonds joined the silica to the hafnia in 3 of 16 cells. The shift of such a cell is that of two separate faces with the oxide between them, and not of a bonded gate stack.", "check_against_measurements": "This method missed its check: for six elements, differences between mean shifts were 0.32 V off, where 0.25 was allowed and predicting no change gives 0.44. That supports a large change's direction, and not its size. The other quantities are unchecked. No measured shift was compared for P. Measured with Sc alone, in other stacks: −0.05 V for a whole film of its oxide, with fixed charge taken out (Adachi et al., ECS Transactions 11(4), 157, 2007).", "limits": "There is no silicon channel, gate metal or fixed charge, and the layer was put at the interface by hand. The potentials have no explicit long-range electrostatics. PET-MAD's energies favour large dipoles more than r²SCAN's do, so it probably exaggerates differences between layers. The slab's free faces can set its gap. The melt's height is fixed by an assumed volume for each oxide, which the added thickness mostly repeats.", "note": "This is one small glass. Its step scatters from glass to glass by 0.6 to 1.2 V, depending on the layer, so only the mean of many is a prediction. A state's shares are as the DFT code divides it among the atoms, and another division would give other shares.", "zero_of_the_shifts": "The blank only adds HfO₂ to HfO₂, which should shift nothing, yet its vacuum step lies 0.26 ± 0.05 V from that of the stack with no layer, for an unknown cause. So the zero of these shifts is unsure by about that much, and those from the blank were mostly more negative than the measured ones. This layer's mean shift is negative from the blank and positive from the stack with no layer, so the calculation doesn't show which way it moves a threshold.", "threshold_shift_of_all_cells_V": {"mean": -0.219, "standard_error": 0.077, "cells": 128, "mean_from_the_stack_with_no_layer": 0.046}, "r2SCAN": {"vacuum_step_hafnia_less_silica_eV": -1.557, "slab_gap_eV": 4.476, "highest_filled_state_shares": {"Si": 0.02, "O": 0.95, "Hf": 0.01, "Sc": 0.02, "P": 0.0}, "lowest_empty_state_shares": {"Si": 0.0, "O": 0.4, "Hf": 0.6, "Sc": 0.0, "P": 0.0}, "threshold_shift_V": -0.464, "largest_force_left_eV_per_angstrom": 0.112, "dopants": {"P": {"effective_coordination_number": 3.94, "oxygen_bond_angstrom": 1.544, "share_of_its_oxygens_on_Si": 0.12, "share_of_its_oxygens_on_Hf": 0.38}, "Sc": {"effective_coordination_number": 4.36, "oxygen_bond_angstrom": 2.053, "share_of_its_oxygens_on_Si": 0.38, "share_of_its_oxygens_on_Hf": 0.43}}, "Si_O_Si_bridges": 44, "oxygens_on_one_Si": 8, "O_O_bonds": 0}, "structure_from_the_learned_potentials": {"cell_angstrom": [10.5, 10.5, 29.0], "elements": "Si O O Si O O Si O O O O O O O O O O O Si Si O Si O O O O Si Si O O Si O O Si Si O Si O Si Si O O O O Si Si O O O O O O O Si Si O O O Si Si Si O O Si O O O Si O O O Si O Hf Hf O Hf O O O Hf O O Hf O O O O O O Hf Hf Hf O O O O Hf O Hf Hf O O Hf Hf O O Hf O Hf Hf O Hf O Hf O Hf O O O O O Hf O O Hf O O O Hf O O O O O O O O O O O Hf O Hf Sc O P O O Sc Sc P O O O Sc Sc O O Sc O O O O O O", "tags": "1101100101110010011011110110010001000101000001111001001000110110100010101112221221122122211212112222111212211222211211112211221211212112212211121111111111111111111111", "positions_angstrom": [[3.254, 0.563, 14.03], [2.14, 8.066, 9.929], [6.627, 9.704, 5.45], [0.916, 1.563, 12.476], [6.094, 6.019, 11.876], [6.718, 4.893, 7.644], [4.509, 2.993, 8.357], [5.883, 2.921, 9.208], [7.6, 8.615, 7.742], [2.119, 0.517, 12.871], [4.002, 6.64, 9.766], [8.771, 9.868, 9.826], [5.556, 5.339, 5.307], [1.045, 4.351, 5.967], [4.116, 9.613, 9.826], [8.348, 3.036, 8.307], [1.243, 9.675, 5.581], [7.533, 4.651, 10.222], [10.398, 6.003, 11.151], [0.204, 8.68, 6.357], [4.328, 8.081, 11.832], [9.864, 0.372, 10.486], [2.658, 10.494, 15.486], [10.352, 7.28, 10.111], [4.457, 6.346, 7.426], [0.694, 2.484, 13.765], [3.675, 8.131, 10.33], [7.862, 9.688, 6.527], [9.864, 2.401, 6.27], [0.055, 4.572, 10.347], [4.021, 10.445, 8.466], [7.293, 3.114, 5.859], [2.915, 6.08, 5.334], [0.434, 3.033, 9.885], [3.371, 5.82, 8.489], [4.822, 3.277, 6.777], [7.117, 3.914, 8.888], [1.358, 2.447, 11.126], [1.555, 5.878, 6.223], [7.481, 6.056, 10.994], [3.652, 4.265, 8.906], [3.831, 10.454, 5.346], [1.917, 5.953, 7.804], [3.85, 1.557, 8.556], [6.113, 4.17, 6.305], [4.965, 6.839, 12.742], [10.035, 0.74, 12.072], [8.893, 6.068, 11.841], [3.47, 2.232, 14.32], [1.891, 1.73, 6.199], [5.171, 9.845, 7.485], [6.552, 9.377, 10.708], [8.015, 0.734, 7.015], [0.844, 2.901, 6.704], [2.001, 6.259, 13.664], [9.223, 9.119, 5.849], [2.683, 10.059, 7.631], [0.941, 3.118, 8.317], [0.683, 8.557, 9.504], [7.535, 8.824, 9.499], [2.395, 0.167, 6.144], [1.076, 6.157, 12.284], [7.835, 9.575, 14.111], [8.362, 2.306, 6.836], [0.698, 10.004, 10.221], [4.749, 7.971, 5.427], [0.517, 7.113, 5.966], [4.431, 6.442, 5.812], [7.567, 7.24, 9.901], [0.293, 8.938, 7.964], [9.825, 1.827, 9.79], [5.069, 9.499, 5.886], [10.293, 0.339, 20.015], [6.08, 2.273, 19.61], [8.916, 3.659, 18.144], [3.606, 9.145, 21.874], [4.723, 7.397, 22.163], [6.088, 0.394, 23.635], [2.173, 3.852, 19.638], [3.604, 5.65, 21.874], [4.721, 0.396, 22.16], [5.929, 7.675, 13.766], [7.471, 3.619, 16.837], [7.387, 9.139, 23.264], [3.606, 2.148, 21.872], [10.201, 7.432, 19.912], [8.856, 5.643, 21.875], [6.132, 2.14, 21.677], [8.531, 0.39, 23.685], [7.396, 7.16, 19.524], [9.063, 0.387, 18.203], [2.138, 9.144, 23.267], [0.874, 5.637, 19.49], [3.282, 3.897, 23.687], [2.226, 8.786, 17.518], [7.385, 4.125, 19.471], [8.531, 3.888, 23.684], [4.721, 3.898, 22.16], [8.536, 7.391, 23.691], [7.383, 2.139, 23.261], [3.497, 0.433, 17.437], [10.289, 9.22, 17.905], [3.628, 6.083, 13.299], [2.136, 2.146, 23.262], [3.506, 7.353, 18.318], [0.84, 3.896, 23.636], [8.858, 9.139, 21.874], [1.087, 9.134, 19.484], [7.267, 7.417, 16.866], [9.975, 7.391, 22.166], [9.971, 3.891, 22.161], [0.887, 9.134, 21.683], [7.386, 5.64, 23.264], [2.282, 0.365, 19.197], [6.078, 9.046, 19.55], [3.287, 7.398, 23.693], [8.821, 7.632, 18.093], [7.871, 9.444, 18.867], [9.73, 7.633, 16.009], [5.41, 0.375, 20.1], [6.134, 9.137, 21.679], [6.094, 7.391, 23.637], [3.578, 3.928, 18.168], [10.23, 2.051, 18.048], [6.09, 3.894, 23.635], [2.135, 5.646, 23.266], [4.521, 2.079, 18.385], [0.882, 2.14, 21.679], [7.796, 1.762, 18.824], [1.147, 2.103, 19.454], [6.134, 5.641, 21.678], [2.224, 2.335, 17.391], [0.884, 5.64, 21.681], [10.191, 3.9, 19.961], [10.075, 3.723, 16.12], [3.282, 0.397, 23.685], [8.855, 2.138, 21.871], [4.898, 1.328, 16.073], [0.844, 7.39, 23.642], [0.84, 0.396, 23.636], [4.674, 9.227, 18.056], [6.149, 5.65, 19.577], [4.848, 7.413, 20.012], [9.972, 0.39, 22.161], [6.097, 9.496, 12.682], [4.856, 3.959, 20.029], [4.7, 2.638, 15.293], [2.192, 5.703, 17.871], [5.91, 3.107, 14.529], [7.759, 7.446, 15.048], [1.412, 3.136, 15.423], [8.687, 0.162, 14.893], [8.248, 0.091, 16.38], [1.681, 7.618, 14.482], [1.486, 5.079, 14.699], [10.227, 5.681, 15.743], [0.942, 8.925, 15.782], [10.178, 10.264, 14.894], [9.761, 5.67, 17.982], [7.942, 3.51, 15.031], [8.466, 5.542, 14.781], [4.046, 3.768, 16.113], [8.397, 1.563, 14.39], [4.633, 10.461, 13.489], [4.772, 5.692, 18.065], [2.212, 7.41, 19.804]]}, "structure_after_r2SCAN": {"cell_angstrom": [10.5, 10.5, 29.0], "elements": "Si O O Si O O Si O O O O O O O O O O O Si Si O Si O O O O Si Si O O Si O O Si Si O Si O Si Si O O O O Si Si O O O O O O O Si Si O O O Si Si Si O O Si O O O Si O O O Si O Hf Hf O Hf O O O Hf O O Hf O O O O O O Hf Hf Hf O O O O Hf O Hf Hf O O Hf Hf O O Hf O Hf Hf O Hf O Hf O Hf O O O O O Hf O O Hf O O O Hf O O O O O O O O O O O Hf O Hf Sc O P O O Sc Sc P O O O Sc Sc O O Sc O O O O O O", "tags": "1101100101110010011011110110010001000101000001111001001000110110100010101112221221122122211212112222111212211222211211112211221211212112212211121111111111111111111111", "positions_angstrom": [[3.13, 0.705, 13.737], [2.073, 7.972, 9.89], [6.627, 9.704, 5.45], [0.751, 1.574, 12.34], [6.039, 6.054, 11.873], [6.718, 4.893, 7.644], [4.509, 2.993, 8.357], [5.89, 2.908, 9.188], [7.6, 8.615, 7.742], [1.947, 0.514, 12.661], [4.006, 6.648, 9.754], [8.73, 9.776, 9.794], [5.556, 5.339, 5.307], [1.045, 4.351, 5.967], [3.996, 9.621, 9.822], [8.348, 3.036, 8.307], [1.243, 9.675, 5.581], [7.467, 4.644, 10.242], [10.302, 5.962, 11.012], [0.204, 8.68, 6.357], [4.254, 8.12, 11.774], [9.804, 0.304, 10.394], [2.542, 10.681, 15.197], [10.255, 7.209, 9.955], [4.457, 6.346, 7.426], [0.515, 2.505, 13.6], [3.597, 8.126, 10.284], [7.862, 9.688, 6.527], [9.864, 2.401, 6.27], [-0.137, 4.512, 10.252], [4.021, 10.445, 8.466], [7.293, 3.114, 5.859], [2.915, 6.08, 5.334], [0.322, 2.994, 9.806], [3.371, 5.82, 8.489], [4.822, 3.277, 6.777], [7.117, 3.914, 8.888], [1.248, 2.466, 11.038], [1.555, 5.878, 6.223], [7.411, 6.068, 10.975], [3.652, 4.265, 8.906], [3.831, 10.454, 5.346], [1.917, 5.953, 7.804], [3.85, 1.557, 8.556], [6.113, 4.17, 6.305], [4.878, 6.881, 12.681], [9.867, 0.779, 11.942], [8.843, 6.1, 11.777], [3.314, 2.386, 13.908], [1.891, 1.73, 6.199], [5.171, 9.845, 7.485], [6.423, 9.438, 10.505], [8.015, 0.734, 7.015], [0.844, 2.901, 6.704], [1.903, 6.319, 13.454], [9.223, 9.119, 5.849], [2.683, 10.059, 7.631], [0.941, 3.118, 8.317], [0.628, 8.5, 9.483], [7.47, 8.803, 9.432], [2.395, 0.167, 6.144], [1.043, 6.143, 12.055], [7.694, 9.716, 13.709], [8.362, 2.306, 6.836], [0.638, 9.903, 10.272], [4.749, 7.971, 5.427], [0.517, 7.113, 5.966], [4.431, 6.442, 5.812], [7.452, 7.235, 9.877], [0.293, 8.938, 7.964], [9.822, 1.706, 9.606], [5.069, 9.499, 5.886], [10.166, 0.547, 19.519], [5.964, 2.502, 19.114], [8.762, 3.827, 17.665], [3.458, 9.352, 21.364], [4.576, 7.604, 21.652], [5.941, 0.601, 23.125], [2.034, 4.071, 19.192], [3.457, 5.857, 21.364], [4.573, 0.602, 21.65], [5.773, 7.798, 13.677], [7.24, 3.773, 16.426], [7.239, 9.346, 22.753], [3.458, 2.355, 21.362], [10.074, 7.644, 19.439], [8.709, 5.85, 21.364], [5.985, 2.347, 21.166], [8.383, 0.596, 23.175], [7.283, 7.386, 19.191], [8.921, 0.579, 17.728], [1.991, 9.351, 22.757], [0.745, 5.819, 19.008], [3.134, 4.104, 23.176], [2.06, 8.944, 17.112], [7.244, 4.34, 19.006], [8.383, 4.095, 23.174], [4.573, 4.105, 21.65], [8.388, 7.598, 23.181], [7.236, 2.346, 22.751], [3.442, 0.626, 17.052], [10.159, 9.426, 17.433], [3.535, 6.12, 13.19], [1.988, 2.353, 22.752], [3.36, 7.54, 17.84], [0.692, 4.103, 23.126], [8.71, 9.346, 21.363], [0.971, 9.336, 19.008], [7.085, 7.543, 16.601], [9.827, 7.598, 21.656], [9.823, 4.098, 21.651], [0.739, 9.341, 21.173], [7.238, 5.847, 22.753], [2.164, 0.562, 18.753], [5.951, 9.247, 19.058], [3.14, 7.605, 23.183], [8.698, 7.832, 17.73], [7.769, 9.654, 18.472], [9.54, 7.822, 15.636], [5.263, 0.58, 19.576], [5.987, 9.344, 21.169], [5.946, 7.598, 23.126], [3.453, 4.16, 17.722], [10.103, 2.219, 17.528], [5.942, 4.101, 23.124], [1.988, 5.853, 22.756], [4.394, 2.313, 17.919], [0.735, 2.346, 21.168], [7.69, 1.97, 18.374], [1.004, 2.308, 18.961], [5.986, 5.848, 21.168], [2.074, 2.564, 17.018], [0.736, 5.847, 21.17], [10.05, 4.065, 19.457], [9.819, 3.927, 15.738], [3.134, 0.604, 23.175], [8.708, 2.346, 21.36], [4.785, 1.543, 15.64], [0.697, 7.598, 23.131], [0.692, 0.603, 23.126], [4.553, 9.416, 17.548], [6.035, 5.88, 19.064], [4.706, 7.62, 19.502], [9.824, 0.597, 21.651], [5.93, 9.577, 12.448], [4.726, 4.194, 19.525], [4.54, 2.838, 14.851], [2.043, 5.893, 17.402], [5.72, 3.331, 14.057], [7.582, 7.612, 14.772], [1.196, 3.264, 15.192], [8.49, 0.326, 14.504], [7.992, 0.222, 15.971], [1.521, 7.695, 14.212], [1.339, 5.165, 14.463], [10.047, 5.877, 15.358], [0.748, 9.097, 15.431], [9.985, 10.446, 14.57], [9.619, 5.865, 17.552], [7.732, 3.705, 14.62], [8.258, 5.732, 14.466], [3.886, 3.961, 15.674], [8.196, 1.727, 14.014], [4.503, 10.604, 13.2], [4.637, 5.905, 17.562], [2.082, 7.587, 19.346]]}, "run_times": ["melt and quench of 2 cells with the learned potential PET-MAD, 64 runs (166 atoms): 2,189 to 5,757 s each on 4 vCPUs (AMD EPYC, Intel Xeon).", "r²SCAN relaxation, 128 runs (166 atoms): 149 to 872 s each on 16 vCPUs (AMD EPYC, Intel Xeon).", "HSE06 single point, 4 runs (166 atoms): 520 to 951 s each on 16 vCPUs (AMD EPYC, Intel Xeon)."]}